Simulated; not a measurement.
{"formula": "KLiPa2S5", "space_group": "I4/mcm", "property": "relaxed structure and formation energy", "method": {"name": "r²SCAN", "program": "dft", "known_error": "On compounds of Pa to Cm in our tests, with or without rVV10, it missed over 50 measured formation enthalpies by 0.07 to 0.08 eV per atom and 147 volumes by 2.2% on average. Its competing phases and elements may have used any of our builds. Put on one zero, their energies agreed within 0.13 meV per atom in nine of ten, but about one magnetic run in fifty ended in another state."}, "notes": ["A learned potential took the relaxation's first steps, and DFT finished it. No distortion of lower symmetry was looked for, except any that an order of spins or orbitals brings, so the crystal may be unstable against one.", "The values with spin–orbit coupling rest on a further run, with no atom moved and the spins started along c. All the others leave it out. With Pa to Cm we haven't tested the coupling's effect on the formation energy against measurement, and it can differ much between functionals and between programs.", "The hull is built from a list of measured and predicted phases of these elements, in the same method. Most of those were relaxed by a learned potential and then loosely by DFT, which in a few left the potential's cell as it was.", "In our tests the cohesive energies of Th to Cm missed by up to 1 eV per atom.", "A label such as S1 counts that element's sites, in the structure's order.", "The formation energy is relative to bcc K, bcc Li, tetragonal Pa and orthorhombic S₈.", "Our list of phases has no other structure of this formula, so none was compared.", "Few compounds of Pa have been made, so a missing competing phase is likelier than usual.", "A partly filled 5f shell has several states in r²SCAN, and a calculation can end in one that is up to 0.1 eV per atom above the lowest, with another gap and another ranking of the magnetic orders.", "The moments on protactinium are the spins alone, without the orbital moment, which opposes the spin and is usually as large or larger. The real moments on protactinium, and their order, may be quite different, or they may vanish.", "Protactinium has no stable isotope, so this crystal is radioactive.", "With spin–orbit coupling a gap in r²SCAN is usually too narrow, so it needn't be nearer the real one than the gap without.", "r²SCAN can choose the wrong magnetic order, or give one to a crystal that really has none."], "caution": "Some of these results are doubtful; see the notes after them.", "structure": {"cell": {"a": 7.619, "c": 14.012}, "sites": [["K", "4a", 0, 0, 0.25], ["Li", "4b", 0, 0.5, 0.25], ["Pa", "8h", 0.16, 0.66, 0], ["S", "4c", 0, 0, 0], ["S", "16l", 0.1464, 0.6464, 0.3763]], "relaxed_in": "r²SCAN", "before_relaxation": {"source": "a calculated one from the Alexandria database", "space_group": "I4/mcm", "cell": {"a": 7.619, "c": 14.114}, "sites": [["K", "4a", 0, 0, 0.25], ["Li", "4b", 0, 0.5, 0.25], ["Pa", "8h", 0.161, 0.661, 0], ["S", "4c", 0, 0, 0], ["S", "16l", 0.1451, 0.6451, 0.3779]]}}, "values": {"formation_energy_eV_per_atom": -1.839, "energy_above_hull_meV_per_atom": 0, "cohesive_energy_eV_per_atom": 5.17, "band_gap_eV": 0.11, "gap_is_direct": false, "least_direct_gap_eV": 0.23, "density_g_per_cm3": 5.46, "volume_Å3_per_atom": 22.6, "magnetic_order": "ferromagnetic", "kind_of_order_is_decided_in_this_method": false, "net_moment_μB_per_formula_unit": 2.0, "formation_energy_with_spin_orbit_eV_per_atom": -1.845, "band_gap_with_spin_orbit_eV": 0.0, "dimensions_of_bonding": 3, "is_polar": false, "nearest_neighbours_Å": {"Li–S": 2.37, "Pa–S": 2.71, "K–S": 3.41}, "neighbours": {"K": "10 S (8 at 3.41 and 2 at 3.50 Å)", "Li": "4 S at 2.37 Å [LiS₄, with angles of 83 and 124°]", "Pa": "8 S (2 at 2.71, 2 at 2.86 and 4 at 2.91 Å) and 1 Pa at 3.45 Å", "S1": "4 Pa at 2.86 Å and 2 K at 3.50 Å", "S2": "1 Li at 2.37 Å, 3 Pa (1 at 2.71 and 2 at 2.91 Å) and 2 K at 3.41 Å"}, "shortest_distances_of_other_pairs_Å": {"K–Li": 3.81, "Li–Pa": 3.9}, "lowest_mixture_of_other_formulas": [{"formula": "K2PaS3", "space_group": "C2/m", "share_of_atoms": 0.333, "formation_energy_eV_per_atom": -1.816, "structure_is_from": "Alexandria"}, {"formula": "LiPa8S17", "space_group": "C2/m", "share_of_atoms": 0.312, "formation_energy_eV_per_atom": -1.899, "structure_is_by_analogy": true}, {"formula": "Li2PaS3", "space_group": "C2/m", "share_of_atoms": 0.297, "formation_energy_eV_per_atom": -1.726, "structure_is_by_analogy": true}, {"formula": "Pa7S12", "space_group": "P-6", "share_of_atoms": 0.057, "formation_energy_eV_per_atom": -1.924, "structure_is_by_analogy": true}], "energy_above_that_mixture_meV_per_atom": -18}, "notes_on_the_results": {"notes": ["Through its 4 S, Li shares edges with 4 Pa, and corners with 4 Pa. Through its 8 S, Pa shares faces with 5 Pa, edges with 2 Li, and corners with 2 Li and 2 Pa. That count leaves out K.", "The relaxed crystal is itself among the listed phases, one from Alexandria.", "The magnetic order is undecided, since the lowest states are too close to rank with confidence.", "The band gap is indirect, from the zone-boundary point k = (0, 0, 1) to a point near k = (0.39, 0.33, 0). Both edges of the gap belong to the majority spin. The least direct gap within one spin lies at Γ. r²SCAN puts the filled 5f levels of protactinium too high and the empty ones too low, so the real gap may be much wider than r²SCAN's. Here k is in the reciprocal axes of the conventional cell.", "With spin–orbit coupling any gap is at most 0.02 eV."]}, "run_times": {"relaxation_and_ground_state": ["The learned potential PET-MAD, first guess at the structure, which DFT may not use (18 atoms): 13 s on 4 vCPUs (AMD EPYC).", "r²SCAN single point, 8 runs: from 13 s (18 atoms, 32 k-points, light settings) to 43 s (18 atoms, 32 k-points, spin-polarised, light settings) on 4 vCPUs, summing to 4.0 min.", "r²SCAN single point, 8 runs (spin-polarised): from 11 s (18 atoms, 5×5×5 k-mesh) to 37 s (36 atoms, 16 k-points, light settings) on 16 vCPUs, summing to 2.9 min.", "r²SCAN relaxation, 2 runs (spin-polarised): 21 s (18 atoms, 5×5×5 k-mesh, 6 steps) and 35 s (36 atoms, 36 k-points, 5 steps) on 16 vCPUs (AMD EPYC).", "r²SCAN single point with band energies, 2 runs (18 atoms, 128 k-points, spin-polarised): 17 s (bands at 39 k-points) and 46 s (bands at 22 k-points) on 16 vCPUs.", "r²SCAN single point with band energies (18 atoms, 32 k-points, bands at 10 k-points, spin-polarised): 41 s on 4 vCPUs (Intel Xeon).", "r²SCAN+SOC single point with band energies (18 atoms, 32 k-points, bands at 10 k-points): 20 s on 16 vCPUs (AMD EPYC).", "Together these used 1.7 vCPU-hours."]}}